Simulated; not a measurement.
{"formula": "MnHfF6", "space_group": "Fm-3m", "property": "orbital make-up of the electronic states", "method": {"name": "r²SCAN+U (U = 1.7 eV on Mn), with Löwdin's projections of the states", "program": "our DFT code", "known_error": "In our tests on eleven compounds of Cr to Ni, VASP's U, which acts on other orbitals than our DFT code's, gave the d states 1 to 9 points more of the valence edge, in one made the lowest empty state another band's, and moved the d states' centre up by up to 0.4 eV and the anion's p down by up to 0.6 in the five where those were compared, while another choice of orbitals often changes a share by 10 to 60% of itself."}, "notes": ["Our DFT code projects the states on free atoms' orbitals, made orthogonal by Löwdin's method, and our own script averages over energy, so counts and shares are approximate.", "A shell's centre is the mean energy of the middle 80% of its filled states, over all its element's atoms, and its marks are the means around their 10% and 90% points. Its count includes its share of the bonds, so a formally empty shell has one too.", "What a shell has below the lowest energy that is counted, as in the 2s bands of N, O and F, is left out, so its count can be short.", "Energies are from the valence-band top, and states are counted down to −12 eV. A shell may have gaps between its marks, so its centre is a mean and needn't be a level. Weight in a distant band can pull a mark far out, and the centre too.", "The U lowers the filled states of the shell that it acts on and raises the empty ones, so these figures depend on its size.", "The shares of the highest filled and the lowest empty state are means over any states that are degenerate with them. Those within 0.3 eV can differ, since a flatter band nearby can outweigh that state.", "These states are calculated without spin–orbit coupling, which would split Hf 5d.", "The remaining notes are on the crystal's structure and ground state.", "In our tests on five chlorides and bromides, the gap in r²SCAN with a U was up to 1.5 eV too narrow. We have tested no fluoride, whose gap may be several eV too narrow.", "r²SCAN+U can choose the wrong magnetic order, or give one to a crystal that really has none."], "caution": "Some of these results are doubtful; see the notes after them.", "values": {"filled_shells": {"Mn 3d": {"electrons_per_atom": 5.1, "centre_eV": -1.25, "lower_mark_eV": -4.8, "upper_mark_eV": 0.0}, "Hf 5d": {"electrons_per_atom": 1.4, "centre_eV": -5.04, "lower_mark_eV": -6.2, "upper_mark_eV": -4.0}, "F 2p": {"electrons_per_atom": 5.6, "centre_eV": -4.12, "lower_mark_eV": -5.8, "upper_mark_eV": -3.1}}, "shares_within_0.3_eV_of_the_valence_band_top_percent": {"Mn 3d": 76, "F 2p": 19, "Hf 5d": 1, "the rest": 4}, "shares_within_0.3_eV_of_the_conduction_band_bottom_percent": {"Hf 5d": 6, "Mn 3d": 3, "F 2p": 2, "the rest": 90}, "shares_of_the_highest_filled_state_percent": {"Mn 3d": 76, "F 2p": 20, "the rest": 4}, "shares_of_the_lowest_empty_state_percent": {"the rest": 100}}, "structure": {"cell": {"a": 8.224}, "sites": [["Mn", "4a", 0, 0, 0], ["Hf", "4b", 0.5, 0.5, 0.5], ["F", "24e", 0.2567, 0, 0]], "relaxed_in": "r²SCAN+U (U = 1.7 eV on Mn)", "starting_structure": "a calculated one from the Materials Project"}, "ground_state": {"method": "r²SCAN+U", "program": "our DFT code", "energy_above_hull_meV_per_atom": 0, "magnetic_order": "antiferromagnetic"}, "notes_on_the_results": {"notes": ["The rest of the states lies in shells that aren't named, such as most elements' outer s, or in no orbital, as between the atoms. At the conduction-band bottom it is so large that the named shells are a poor description. Most metals' empty p shells aren't projected on, so their neighbours' counts and shares take in part of that weight."]}, "run_times": {"this_property": ["Our DFT code, r²SCAN+U single point with density of states (16 atoms, 5×5×5 k-mesh, 11×11×11 k-mesh for the density of states, spin-polarised): 52 s on 16 vCPUs (AMD EPYC)."]}}